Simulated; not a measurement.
{"formula": "Y2SnCl8", "space_group": "C2/m", "property": "relaxed structure and formation energy", "method": {"name": "r²SCAN+rVV10", "program": "dft", "known_error": "On layered crystals in our tests, it missed measured formation enthalpies by 0.08 eV per atom and volumes by 1.9% on average. Its competing phases and elements may have used any of our builds. Put on one zero, their energies agreed within 0.13 meV per atom in nine of ten, but about one magnetic run in fifty ended in another state."}, "notes": ["A learned potential took the relaxation's first steps, and DFT finished it. No distortion of lower symmetry was looked for, except any that an order of spins or orbitals brings, so the crystal may be unstable against one.", "The values with spin–orbit coupling rest on a further run, with no atom moved. All the others leave it out.", "The hull is built from a list of measured and predicted phases of these elements, in the same method. Most of those were relaxed by a learned potential and then loosely by DFT, which in a few left the potential's cell as it was.", "In our tests the cohesive energies of 22 transition metals missed by 0.4 eV per atom on average, and a compound carries its elements' errors in proportion.", "A label such as Cl1 counts that element's sites, in the structure's order.", "Our list of phases has no other structure of this formula, so none was compared.", "The gap of a halide in r²SCAN+rVV10 is typically 25 to 35% too narrow, by our tests."], "values": {"formation_energy_eV_per_atom": -2.243, "energy_above_hull_meV_per_atom": 57, "cohesive_energy_eV_per_atom": 4.3, "band_gap_eV": 2.8, "gap_is_direct": false, "least_direct_gap_eV": 3.0, "density_g_per_cm3": 3.43, "volume_Å3_per_atom": 25.56, "magnetic_order": "none", "formation_energy_with_spin_orbit_eV_per_atom": -2.24, "band_gap_with_spin_orbit_eV": 2.78, "least_direct_gap_with_spin_orbit_eV": 2.98, "dimensions_of_bonding": 2, "is_polar": false, "nearest_neighbours_Å": {"Y–Cl": 2.66, "Sn–Cl": 2.79}, "neighbours": {"Y": "8 Cl at 2.66 to 2.91 Å", "Sn": "6 Cl (4 at 2.79 and 2 at 2.91 Å) [SnCl₆ octahedron, angles 74 to 106°]", "Cl1": "2 Y at 2.66 Å (94° apart)", "Cl2": "2 Y at 2.83 Å and 1 Sn at 2.91 Å", "Cl3": "3 Y (2 at 2.80 and 1 at 2.91 Å)", "Cl4": "2 Sn at 2.79 Å and 1 Y at 2.84 Å"}, "shortest_distances_of_other_pairs_Å": {"Y–Y": 3.87, "Sn–Sn": 3.87}, "lowest_mixture_of_other_formulas": [{"formula": "YCl3", "space_group": "Cmcm", "share_of_atoms": 0.727, "formation_energy_eV_per_atom": -2.705, "structure_is_from": "our own calculations"}, {"formula": "SnCl2", "space_group": "Pnma", "share_of_atoms": 0.273, "formation_energy_eV_per_atom": -1.218, "structure_is_from": "the Materials Project"}], "energy_above_that_mixture_meV_per_atom": 57}, "structure": {"cell": {"a": 20.251, "b": 3.873, "c": 7.169, "beta": 89.38}, "sites": [["Y", "4i", 0.3378, 0, 0.6614], ["Sn", "2a", 0, 0, 0], ["Cl", "4i", 0.1122, 0, 0.5513], ["Cl", "4i", 0.1422, 0, 0.0575], ["Cl", "4i", 0.2622, 0, 0.3178], ["Cl", "4i", 0.4757, 0, 0.7293]], "relaxed_in": "r²SCAN+rVV10", "before_relaxation": {"source": "a calculated one from the Alexandria database", "space_group": "C2/m", "cell": {"a": 21.498, "b": 3.895, "c": 7.948, "beta": 97.17}, "sites": [["Y", "4i", 0.3393, 0, 0.657], ["Sn", "2a", 0, 0, 0], ["Cl", "4i", 0.1188, 0, 0.5276], ["Cl", "4i", 0.1353, 0, 0.0807], ["Cl", "4i", 0.2558, 0, 0.3352], ["Cl", "4i", 0.4751, 0, 0.7424]]}}, "notes_on_the_results": {"notes": ["Through its 8 Cl, Y shares faces with 2 Y, and edges with 2 Y and 2 Sn. Through its 6 Cl, Sn shares edges with 4 Y and 2 Sn.", "The strongest bonds, judged by their lengths, form layers, and the shortest contact between those is Cl–Cl at 3.42 Å.", "The formation energy is relative to hcp Y (ferromagnetic in r²SCAN+rVV10, unlike the real metal; the moments lower that metal by about 40 meV per Y atom), grey Sn and Cl₂ molecules.", "The YCl₃ in the mixture lies 29 meV per atom below a measured form, which is in space group C2/m (COD 1528118).", "No moments survive from a start with parallel spins.", "The band gap is indirect, from the zone-boundary point k = (0, 0, 0.5) to Γ. The least direct gap lies at a point near k = (0.5, 0, 0.17). Here k is in the reciprocal axes of the conventional cell."]}, "run_times": {"relaxation_and_ground_state": ["The learned potential PET-MAD, first guess at the structure, which DFT may not use (11 atoms): 10 s on 4 vCPUs (AMD EPYC).", "r²SCAN+rVV10 single point, 2 runs (11 atoms): 6 s (25 k-points) and 7 s (36 k-points, spin-polarised) on 4 vCPUs.", "r²SCAN+rVV10 relaxation, 3 runs (11 atoms): from 5 s (36 k-points, 2 steps) to 11 s (36 k-points, 8 steps) on 16 vCPUs (Intel Xeon), summing to 24 s.", "r²SCAN+rVV10 single point with band energies, 2 runs (11 atoms, 36 k-points): 8 s (bands at 99 k-points) and 15 s (bands at 37 k-points) on 16 vCPUs (Intel Xeon).", "r²SCAN+rVV10 single point with band energies (11 atoms, 36 k-points, bands at 20 k-points): 8 s on 4 vCPUs (Intel Xeon).", "r²SCAN+rVV10+SOC single point with band energies (11 atoms, 25 k-points, bands at 13 k-points): 4 s on 16 vCPUs (AMD EPYC).", "Together these used 16 vCPU-minutes."]}}